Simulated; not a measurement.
{"material": "amorphous SiO₂/largely crystalline HfO₂ with an oxide layer of 50% Ag and 50% Dy", "family": "dipole layers between amorphous silica and largely crystalline hafnia", "design": {"dopant": "Ag", "codopant": "Dy", "share": 50}, "added_cations_1e14_per_cm2": {"Ag": 3.63, "Dy": 3.63}, "method": "Learned potentials made this structure. NEP89 quenched the two films, and PET-MAD relaxed them, and then, with every mass set to 25 u, melted the middle of the stack at 5000 K, held it at 3200 K for 4.5 ps, cooled it to 1400 K in 9 ps and then to 100 K, and relaxed it. r²SCAN in our DFT code at 500 eV (PAW, Γ point, dipole correction) then relaxed it for up to 12 steps, towards 0.12 eV/Å. Atoms tagged 0 stayed where the potentials put them, and those tagged 2 moved as one body. The undoped stacks' and crystalline oxides' values were calculated beforehand in our DFT code, with the same PAW files. A threshold shift is the vacuum step of a blank, which is the same stack with a layer of HfO₂, less this stack's. The learned potential is poor for open 4f shells, so it melted Y in place of Dy, and only the DFT relaxation tells the two apart. There Dy is trivalent, with its 4f electrons held in the core, so their levels are left out of the gap.", "check_against_measurements": "This method missed its check: for six elements, differences between mean shifts were 0.32 V off, where 0.25 was allowed and predicting no change gives 0.44. That supports a large change's direction, and not its size. The other quantities are unchecked. No measured shift was compared for Ag. Measured with Dy alone, in other stacks: about −0.25 V from a 1 nm cap, of which an unknown share reached the interface (Van Elshocht et al., Journal of Vacuum Science and Technology B 27, 209, 2009).", "limits": "There is no silicon channel, gate metal or fixed charge, and the layer was put at the interface by hand. The potentials have no explicit long-range electrostatics. PET-MAD's energies favour large dipoles more than r²SCAN's do, so it probably exaggerates differences between layers. The slab's free faces can set its gap. The melt's height is fixed by an assumed volume for each oxide, which the added thickness mostly repeats.", "note": "This is one small glass. Its step scatters from glass to glass by 0.6 to 1.2 V, depending on the layer, so only the mean of many is a prediction. A state's shares are as our DFT code divides it among the atoms, and another division would give other shares.", "caution": "Some of these results are doubtful; see the notes after them.", "zero_of_the_shifts": "The blank only adds HfO₂ to HfO₂, which should shift nothing, yet its vacuum step lies 0.26 ± 0.05 V from that of the stack with no layer, for an unknown cause. So the zero of these shifts is unsure by about that much, and those from the blank were mostly more negative than the measured ones.", "threshold_shift_of_all_cells_V": {"mean": -0.834, "standard_error": 0.084, "cells": 120, "mean_from_the_stack_with_no_layer": -0.566}, "r2SCAN": {"vacuum_step_hafnia_less_silica_eV": 0.312, "slab_gap_eV": 3.107, "highest_filled_state_shares": {"Si": 0.03, "O": 0.49, "Hf": 0.0, "Dy": 0.0, "Ag": 0.48}, "lowest_empty_state_shares": {"Si": 0.15, "O": 0.54, "Hf": 0.01, "Dy": 0.01, "Ag": 0.3}, "threshold_shift_V": -2.287, "largest_force_left_eV_per_angstrom": 0.119, "dopants": {"Ag": {"effective_coordination_number": 3.82, "oxygen_bond_angstrom": 2.332, "share_of_its_oxygens_on_Si": 1.0, "share_of_its_oxygens_on_Hf": 0.2}, "Dy": {"effective_coordination_number": 5.44, "oxygen_bond_angstrom": 2.257, "share_of_its_oxygens_on_Si": 0.6, "share_of_its_oxygens_on_Hf": 0.5}}, "Si_O_Si_bridges": 39, "oxygens_on_one_Si": 18, "O_O_bonds": 0}, "structure_from_the_learned_potentials": {"cell_angstrom": [10.5, 10.5, 29.0], "elements": "Si Si O O O Si O Si Si O O Si O O Si O O O O O O Si O O Si Si Si Si O O O Si O O O O Si O Si O O O O O Si O O O Si O O Si O Si O O Si O O O Si O Si O O O O O Si O Si O O O O Hf O Hf O Hf O O Hf O Hf Hf O O Hf O O O Hf O Hf O Hf O O O Hf O Hf O Hf Hf O Hf O O O O O O O O O O O O Hf O O O O Hf Hf O O Hf O O O Hf Hf Hf O Hf O O Hf O O O Dy Ag Dy Dy Ag O O O O Dy O O O Ag Ag O", "tags": "0110110001000111101101101011110110011101111111001001001110100000110001002121111122221222211212122111112211122121112121212212121212222122211122111111111111111111", "positions_angstrom": [[5.265, 9.789, 6.306], [7.326, 5.931, 9.285], [7.382, 7.409, 17.907], [4.364, 3.748, 6.711], [8.378, 5.476, 10.423], [1.757, 3.645, 15.206], [2.082, 4.79, 7.362], [4.171, 7.804, 8.32], [0.012, 1.104, 7.033], [5.424, 9.691, 10.61], [4.382, 6.175, 8.039], [0.307, 8.926, 6.042], [2.952, 1.602, 7.516], [8.808, 1.985, 12.88], [10.196, 7.637, 11.364], [3.32, 9.694, 12.076], [7.64, 4.179, 12.977], [5.263, 8.869, 7.684], [9.784, 3.615, 11.274], [7.51, 0.727, 15.323], [6.665, 4.502, 8.832], [5.335, 8.049, 10.797], [1.765, 2.908, 9.268], [0.81, 10.486, 6.145], [7.072, 10.062, 16.254], [8.231, 9.89, 6.278], [1.843, 9.544, 12.787], [4.548, 3.097, 14.726], [2.537, 3.102, 12.099], [2.268, 9.297, 14.356], [0.596, 0.721, 8.531], [8.266, 3.159, 11.908], [8.287, 6.142, 15.668], [3.448, 6.298, 5.67], [4.139, 8.991, 5.38], [9.144, 7.734, 12.494], [4.096, 0.076, 11.0], [7.244, 2.759, 10.677], [2.056, 1.378, 8.849], [5.309, 7.595, 12.312], [9.596, 8.209, 9.843], [5.468, 9.854, 16.487], [6.382, 7.133, 9.876], [4.981, 3.47, 13.171], [9.914, 4.943, 10.323], [4.625, 1.489, 11.519], [1.498, 8.148, 5.251], [10.365, 4.466, 8.838], [7.23, 7.213, 16.252], [6.758, 9.815, 5.62], [2.825, 8.132, 7.461], [6.02, 3.337, 9.762], [8.307, 6.558, 8.131], [2.994, 7.885, 5.854], [3.926, 7.868, 9.899], [2.942, 0.414, 9.817], [4.087, 2.986, 11.853], [8.932, 0.849, 6.67], [0.994, 0.363, 12.569], [9.318, 9.075, 5.352], [3.603, 5.219, 6.931], [0.397, 2.699, 6.923], [4.455, 2.186, 7.318], [5.073, 0.924, 6.481], [4.798, 3.911, 10.682], [1.106, 8.386, 11.826], [5.297, 2.321, 8.717], [10.45, 8.149, 7.46], [1.056, 3.74, 8.031], [3.28, 4.096, 14.94], [9.045, 8.014, 8.289], [8.076, 9.159, 7.712], [1.875, 5.649, 23.69], [5.297, 1.771, 19.709], [8.871, 5.649, 23.686], [9.944, 5.055, 16.024], [0.182, 9.928, 18.168], [3.633, 5.918, 19.607], [0.122, 7.417, 17.992], [7.083, 0.737, 19.535], [8.864, 2.84, 23.746], [1.87, 0.399, 23.696], [0.122, 1.691, 23.324], [0.126, 0.437, 21.74], [8.776, 3.287, 18.439], [8.878, 9.528, 22.226], [8.876, 0.4, 23.697], [0.121, 3.163, 21.937], [3.623, 6.939, 23.322], [5.357, 9.729, 19.672], [7.194, 4.681, 18.133], [5.372, 8.089, 23.749], [7.088, 5.94, 19.627], [5.368, 0.398, 23.682], [1.763, 8.503, 18.563], [7.131, 0.432, 21.74], [1.874, 4.276, 22.218], [8.867, 4.539, 20.145], [1.719, 4.53, 20.015], [3.385, 1.917, 17.725], [5.011, 8.415, 17.956], [3.562, 4.564, 18.191], [8.868, 4.274, 22.22], [7.109, 5.685, 21.74], [0.036, 5.981, 19.671], [3.642, 0.645, 19.506], [9.997, 4.988, 18.01], [5.366, 4.279, 22.222], [1.875, 2.841, 23.747], [8.861, 7.137, 19.914], [1.873, 8.091, 23.748], [1.915, 9.771, 20.118], [7.204, 2.075, 18.006], [5.388, 4.632, 20.106], [7.127, 8.409, 21.937], [8.864, 9.805, 20.099], [5.368, 5.647, 23.7], [9.008, 3.412, 16.211], [3.611, 0.43, 21.735], [1.368, 4.219, 16.658], [5.374, 9.52, 22.219], [5.366, 2.839, 23.747], [1.819, 7.049, 19.956], [3.624, 8.406, 21.929], [0.134, 2.331, 18.247], [3.618, 1.69, 23.316], [1.971, 3.258, 18.428], [3.62, 3.153, 21.921], [5.362, 7.069, 19.495], [7.122, 6.938, 23.324], [0.126, 8.409, 21.927], [0.127, 5.686, 21.735], [7.116, 3.159, 21.927], [0.131, 0.821, 19.661], [0.126, 6.943, 23.318], [1.875, 9.527, 22.22], [3.627, 5.682, 21.738], [9.021, 8.629, 18.501], [1.971, 1.781, 19.896], [0.559, 4.377, 14.343], [7.118, 1.693, 23.318], [8.878, 8.089, 23.749], [7.636, 10.068, 17.842], [5.617, 7.149, 16.172], [7.611, 2.704, 14.748], [7.59, 6.391, 12.999], [0.606, 2.351, 12.854], [2.973, 0.424, 15.832], [4.948, 5.651, 12.977], [0.307, 6.142, 10.901], [3.285, 9.795, 17.877], [8.822, 1.808, 19.92], [7.78, 8.665, 15.727], [5.404, 3.358, 18.067], [5.742, 3.491, 15.719], [1.552, 2.054, 14.997], [4.299, 1.53, 14.722], [1.501, 8.849, 9.474], [4.316, 8.123, 14.493], [3.349, 7.31, 17.969]]}, "structure_after_r2SCAN": {"cell_angstrom": [10.5, 10.5, 29.0], "elements": "Si Si O O O Si O Si Si O O Si O O Si O O O O O O Si O O Si Si Si Si O O O Si O O O O Si O Si O O O O O Si O O O Si O O Si O Si O O Si O O O Si O Si O O O O O Si O Si O O O O Hf O Hf O Hf O O Hf O Hf Hf O O Hf O O O Hf O Hf O Hf O O O Hf O Hf O Hf Hf O Hf O O O O O O O O O O O O Hf O O O O Hf Hf O O Hf O O O Hf Hf Hf O Hf O O Hf O O O Dy Ag Dy Dy Ag O O O O Dy O O O Ag Ag O", "tags": "0110110001000111101101101011110110011101111111001001001110100000110001002121111122221222211212122111112211122121112121212212121212222122211122111111111111111111", "positions_angstrom": [[5.265, 9.789, 6.306], [7.307, 5.947, 9.277], [6.686, 7.102, 17.84], [4.364, 3.748, 6.711], [8.334, 5.484, 10.426], [1.214, 3.457, 15.176], [2.082, 4.79, 7.362], [4.171, 7.804, 8.32], [0.012, 1.104, 7.033], [5.393, 9.714, 10.622], [4.382, 6.175, 8.039], [0.307, 8.926, 6.042], [2.952, 1.602, 7.516], [8.574, 1.89, 12.858], [10.188, 7.583, 11.319], [3.256, 9.703, 12.074], [7.391, 4.107, 12.958], [5.263, 8.869, 7.684], [9.626, 3.553, 11.264], [6.838, 0.435, 15.228], [6.665, 4.502, 8.832], [5.329, 8.068, 10.796], [1.771, 2.91, 9.252], [0.81, 10.486, 6.145], [6.347, 9.772, 16.146], [8.231, 9.89, 6.278], [1.725, 9.488, 12.654], [4.05, 3.071, 14.712], [2.339, 2.99, 11.984], [1.984, 9.206, 14.227], [0.596, 0.721, 8.531], [8.109, 3.109, 11.923], [7.573, 5.833, 15.612], [3.448, 6.298, 5.67], [4.139, 8.991, 5.38], [9.156, 7.806, 12.455], [4.065, 0.086, 11.021], [7.132, 2.732, 10.663], [2.056, 1.378, 8.849], [5.3, 7.601, 12.292], [9.589, 8.173, 9.826], [4.718, 9.62, 16.332], [6.371, 7.161, 9.845], [4.655, 3.507, 13.215], [9.842, 4.884, 10.327], [4.557, 1.511, 11.55], [1.498, 8.148, 5.251], [10.365, 4.466, 8.838], [6.506, 6.896, 16.208], [6.758, 9.815, 5.62], [2.825, 8.132, 7.461], [5.945, 3.369, 9.767], [8.307, 6.558, 8.131], [2.994, 7.885, 5.854], [3.921, 7.879, 9.891], [2.946, 0.416, 9.804], [3.905, 2.986, 11.824], [8.932, 0.849, 6.67], [0.834, 0.243, 12.273], [9.318, 9.075, 5.352], [3.603, 5.219, 6.931], [0.397, 2.699, 6.923], [4.455, 2.186, 7.318], [5.073, 0.924, 6.481], [4.69, 3.906, 10.674], [1.147, 8.269, 11.678], [5.297, 2.321, 8.717], [10.45, 8.149, 7.46], [1.056, 3.74, 8.031], [2.724, 3.976, 14.938], [9.045, 8.014, 8.289], [8.076, 9.159, 7.712], [1.108, 5.371, 23.617], [4.561, 1.491, 19.671], [8.104, 5.371, 23.614], [9.266, 4.716, 15.938], [-0.586, 9.649, 18.126], [2.885, 5.651, 19.536], [-0.623, 7.137, 17.934], [6.337, 0.449, 19.466], [8.097, 2.562, 23.673], [1.103, 0.12, 23.623], [-0.645, 1.412, 23.251], [-0.641, 0.159, 21.668], [8.036, 2.992, 18.363], [8.111, 9.25, 22.154], [8.109, 0.122, 23.625], [-0.646, 2.885, 21.865], [2.856, 6.661, 23.249], [4.612, 9.447, 19.584], [6.477, 4.4, 18.086], [4.606, 7.811, 23.676], [6.355, 5.662, 19.567], [4.602, 0.12, 23.61], [1.018, 8.231, 18.487], [6.364, 0.154, 21.667], [1.107, 3.998, 22.146], [8.132, 4.259, 20.062], [0.953, 4.248, 19.944], [2.709, 1.648, 17.67], [4.26, 8.133, 17.873], [2.816, 4.285, 18.144], [8.102, 3.996, 22.148], [6.342, 5.407, 21.667], [-0.71, 5.691, 19.591], [2.914, 0.36, 19.449], [9.266, 4.695, 17.907], [4.599, 4.001, 22.15], [1.108, 2.563, 23.674], [8.124, 6.859, 19.863], [1.106, 7.813, 23.675], [1.17, 9.491, 20.039], [6.464, 1.773, 17.94], [4.64, 4.366, 20.029], [6.361, 8.131, 21.864], [8.078, 9.533, 20.028], [4.601, 5.369, 23.628], [8.305, 3.091, 16.099], [2.844, 0.152, 21.662], [0.684, 3.92, 16.615], [4.607, 9.242, 22.146], [4.599, 2.561, 23.674], [1.066, 6.778, 19.876], [2.857, 8.127, 21.856], [-0.598, 2.056, 18.192], [2.851, 1.412, 23.243], [1.249, 2.961, 18.389], [2.853, 2.875, 21.849], [4.625, 6.791, 19.386], [6.355, 6.66, 23.251], [-0.641, 8.131, 21.854], [-0.639, 5.408, 21.662], [6.349, 2.881, 21.855], [-0.617, 0.547, 19.595], [-0.641, 6.665, 23.245], [1.108, 9.249, 22.148], [2.86, 5.404, 21.665], [8.278, 8.341, 18.454], [1.241, 1.497, 19.832], [0.024, 4.149, 14.277], [6.352, 1.414, 23.245], [8.111, 7.811, 23.677], [6.859, 9.747, 17.742], [4.889, 6.854, 16.149], [6.964, 2.4, 14.595], [7.992, 6.277, 13.247], [0.381, 2.187, 12.759], [2.643, 0.23, 15.768], [5.305, 5.596, 12.903], [0.246, 6.056, 10.935], [2.571, 9.52, 17.797], [8.073, 1.532, 19.851], [6.996, 8.347, 15.616], [4.686, 3.096, 18.046], [5.227, 3.388, 15.743], [1.143, 1.863, 14.888], [3.868, 1.493, 14.617], [1.496, 8.876, 9.438], [3.969, 7.855, 14.259], [2.606, 7.034, 17.902]]}, "notes_on_the_results": {"known_limit": "Where our DFT code holds a lanthanide's 4f shell in the core, it uses pslibrary's PAW files with an added f projector. That projector was set by agreement with VASP, so a repeat in VASP isn't wholly independent. "}, "run_times": ["melt and quench of 2 cells with the learned potential PET-MAD, 64 runs (160 atoms): 2,062 to 4,887 s each on 4 vCPUs (AMD EPYC, Intel Xeon).", "r²SCAN relaxation in our DFT code, 120 runs (160 atoms): 135 to 909 s each on 16 vCPUs (AMD EPYC, Intel Xeon).", "HSE06 single point in our DFT code, 3 runs (160 atoms): 547 to 818 s each on 16 vCPUs (AMD EPYC)."]}